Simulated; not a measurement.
{"reaction": "Ge(SiCl3)Cl3 → GeCl3 + SiCl3", "what": "Loss of SiCl3 from trichloro(trichlorosilyl)germane as a radical, in the gas", "ligands": {"SiCl3": "trichlorosilyl"}, "about": "Each species is calculated as one uncharged molecule in vacuum, in its lowest form found, whatever its form in a real solid, liquid or vapour. Molecules are chosen to fill series, and some have never been made.", "series": ["Loss of SiCl3 from M(SiCl3)Cl3 as a radical, in the gas", "Loss of X from GeCl3X as a radical, in the gas"], "method": {"program": "The DFT code, in Gaussian basis sets, with all electrons and scalar relativity (X2C).", "structures": "Shapes, conformers and spins were searched with the learned potential OrbMol-v2. The lowest few of each spin were then relaxed in PBE0-D3(BJ), which also gave the harmonic vibrations. That used x2c-TZVPPall on C and H, and the energies' basis on other atoms.", "energies": "Single points on those structures, each with a search for lower electronic states, in x2c-TZVPPall (quadruple zeta from K on) with added diffuse functions, and with no counterpoise correction. Open shells are unrestricted, and so is a singlet where that lowers it. Each species has the spin that is lowest in ωB97M-V, which is the main method. ωB97M(2) is a double hybrid.", "CCSD(T)": "On restricted Hartree–Fock orbitals, in x2c-TZVPPall, plus MP2's change on going to x2c-QZVPPall with added diffuse functions. Hf to Hg instead have cc-pwCVTZ-PP and cc-pwCVQZ-PP, with core potentials. The valence is correlated, with any shells just under it, and the rest is frozen. It isn't extrapolated to a complete basis.", "thermal_terms": "An ideal gas at 1 bar, of rigid rotors with PBE0-D3(BJ)'s unscaled harmonic vibrations. The entropy of modes under about 100 cm⁻¹ is damped by Grimme's formula. Only one conformer counts, so entropies and free energies of floppy molecules are rough. All the methods share these terms, and the spin–orbit shift.", "charges_and_bond_orders": "Intrinsic charges and spin populations come from the DFT code's own form of intrinsic atomic orbitals, and bond orders are Wiberg–Mayer indices in similar orbitals.", "spin_orbit_coupling": "Only degenerate radicals' first-order lowering is counted, from their PBE0 orbitals, or for a free atom from the DFT code's built-in PBE atom."}, "check_against_measurements": "On 36 measured main-group bond enthalpies (nearly all to H, halogens or alkyls, and none of them to Ga or In), ωB97M-V is off by a mean of 10 kJ/mol (3.1%), and passes the marks that were set beforehand. Its changes between like molecules are 18% off, and 40 of the 40 clear ones have the right sign. The other methods' mean errors are PBE0-D3(BJ) 4.7% on 39, r²SCAN-D4 5.4% on 39, ωB97M(2) 3.3%, CCSD(T) 3.3% on 38. Cases that the two ωB97M functionals were probably fitted to don't count for those.", "check_of_the_search": "Of 139 random reactions that were searched again, with 2.5 times the effort and other random starts, 0 of 263 species and 2 of 32 saddles came out over 4 kJ/mol lower. The largest fall in a barrier was 41 kJ/mol (13%). The reaction enthalpies moved by a mean of 0.1 kJ/mol (0.04%). That leaves out 1 whose repeat hadn't ended.", "products_less_reactants": {"enthalpy_at_298_K_kJ_per_mol": {"ωB97M-V": 282.5, "PBE0-D3(BJ)": 272.4, "r²SCAN-D4": 257.4, "ωB97M(2)": 292.5, "CCSD(T)": 293.3}, "agreement": "The 5 values agree on its sign. They span 36 kJ/mol, or 13% of ωB97M-V's.", "its_parts_kJ_per_mol": {"ωB97M-V electronic energy": 288.9, "spin–orbit shift": 0.0, "PBE0-D3(BJ) zero-point energy": -5.2, "heating to 298 K": -1.2}, "PBE0-D3(BJ)_entropy_at_298_K_J_per_mol_K": 188, "ωB97M-V_Gibbs_energy_at_1_bar_kJ_per_mol": {"298 K": 226, "500 K": 185, "700 K": 144}, "D3(BJ)_dispersion's_part_of_PBE0's_value_kJ_per_mol": 18.1}, "the_broken_bond_in_PBE0-D3(BJ)": {"ligand": "SiCl3", "distances_Å": {"Ge–Si": 2.379}, "bond_order": 0.77, "relaxed_force_constant_N_per_m": 165, "ligand's_intrinsic_charge_e": 0.09, "ligand's_Bader_charge_e": 0.22, "electronic_energy_to_part_the_unrelaxed_fragments_kJ_per_mol": 280, "their_relaxation_afterwards_kJ_per_mol": {"the rest": -1, "the ligand": -1}}, "ceilings_on_the_rate": {"method": "A rough ceiling, as no path was searched: the equilibrium constant, times the rate at which the two products would rejoin if every collision of hard spheres 5 Å across did so, and at most kT/h. A barrier to rejoining, a change of spin or the need to line up makes the real rate lower, perhaps by powers of ten. It's the forward rate alone, in the high-pressure limit, so a small molecule at a reactor's pressure can be far slower, and a surface far faster. The rates aren't checked against measurements, and an error of 10 kJ/mol changes one 8-fold at 300 °C. The methods share their entropies, whose error can be tenfold too, and isn't in the spread.", "200 °C": {"log10_of_the_rate_per_s": {"ωB97M-V": -11.4, "PBE0-D3(BJ)": -10.3, "r²SCAN-D4": -8.6, "ωB97M(2)": -12.5, "CCSD(T)": -12.6}, "spread_across_methods_in_powers_of_ten": 4.0, "in_ωB97M-V": {"set_by": "the products' parting", "ΔH_kJ_per_mol": 280, "log10_of_the_prefactor_of_exp(−ΔH/RT)_per_s": 19.5}}, "300 °C": {"log10_of_the_rate_per_s": {"ωB97M-V": -5.9, "PBE0-D3(BJ)": -5.0, "r²SCAN-D4": -3.6, "ωB97M(2)": -6.8, "CCSD(T)": -6.9}, "spread_across_methods_in_powers_of_ten": 3.3, "in_ωB97M-V": {"set_by": "the products' parting", "ΔH_kJ_per_mol": 279, "log10_of_the_prefactor_of_exp(−ΔH/RT)_per_s": 19.5}}, "400 °C": {"log10_of_the_rate_per_s": {"ωB97M-V": -2.1, "PBE0-D3(BJ)": -1.3, "r²SCAN-D4": -0.1, "ωB97M(2)": -2.8, "CCSD(T)": -2.9}, "spread_across_methods_in_powers_of_ten": 2.8, "in_ωB97M-V": {"set_by": "the products' parting", "ΔH_kJ_per_mol": 277, "log10_of_the_prefactor_of_exp(−ΔH/RT)_per_s": 19.4}}}, "species": [{"species": "Ge(SiCl3)Cl3", "name": "trichloro(trichlorosilyl)germane", "formula": "Cl6GeSi", "spin": "singlet", "starts_relaxed": {"by the learned potential": 16, "by DFT, until clearly higher": 5}, "in_PBE0-D3(BJ)": {"bonds_to_the_centre": [{"ligand": "SiCl3", "count": 1, "distances_Å": {"Ge–Si": 2.379}, "bond_order": 0.77, "relaxed_force_constant_N_per_m": 165, "ligand's_intrinsic_charge_e": 0.09}, {"ligand": "Cl", "count": 3, "distances_Å": {"Ge–Cl": 2.132}, "bond_order": 0.89, "relaxed_force_constant_N_per_m": 253, "ligand's_intrinsic_charge_e": -0.28}], "angles_degrees": {"Cl–Ge–Cl": [108], "Cl–Ge–Si": [111]}, "centre's_charge_e": {"intrinsic": 0.74, "Bader": 1.34}, "dipole_moment_D": 1.57, "highest_filled_level_eV": -8.82, "orbital_gap_eV": 6.76, "zero_point_energy_kJ_per_mol": 28.1, "entropy_at_298_K_J_per_mol_K": 468, "strongest_harmonic_infrared_bands_[cm⁻¹,km/mol]": [[189, 37], [405, 70], [436, 128], [544, 52], [617, 273]], "atoms_Å": "Ge 0.000 0.000 0.000; Cl 1.889 0.402 -3.009; Si 0.565 -0.861 -2.144; Cl -1.127 -0.983 -3.247; Cl 1.387 -2.694 -1.898; Cl -0.871 1.938 -0.171; Cl -1.400 -1.275 0.981; Cl 1.733 0.156 1.231"}}, {"species": "GeCl3", "name": "germanium trichloride", "formula": "Cl3Ge", "spin": "doublet", "⟨S²⟩_in_ωB97M-V": 0.754, "starts_relaxed": {"by the learned potential": 16, "by DFT, until clearly higher": 3}, "in_PBE0-D3(BJ)": {"bonds_to_the_centre": [{"ligand": "Cl", "count": 3, "distances_Å": {"Ge–Cl": 2.149}, "bond_order": 0.96, "relaxed_force_constant_N_per_m": 230, "ligand's_intrinsic_charge_e": -0.26}], "angles_degrees": {"Cl–Ge–Cl": [109]}, "centre's_charge_e": {"intrinsic": 0.78, "Bader": 1.49}, "centre's_intrinsic_spin_population": 0.59, "dipole_moment_D": 1.15, "highest_filled_level_eV": -7.64, "orbital_gap_eV": 2.95, "zero_point_energy_kJ_per_mol": 9.8, "entropy_at_298_K_J_per_mol_K": 336, "strongest_harmonic_infrared_bands_[cm⁻¹,km/mol]": [[128, 3], [162, 4], [379, 9], [418, 183]], "atoms_Å": "Ge 0.000 0.000 0.000; Cl 1.586 -1.138 -0.899; Cl 0.638 2.044 0.179; Cl -0.378 -0.783 1.965"}}, {"species": "SiCl3", "name": "trichlorosilyl radical", "formula": "Cl3Si", "smiles": "Cl[Si](Cl)Cl", "spin": "doublet", "⟨S²⟩_in_ωB97M-V": 0.752}], "run_times": ["search over shapes, conformers and spins, with the learned potential OrbMol-v2, 3 runs (4 to 8 atoms): 11 to 26 s each on 4 vCPUs (AMD EPYC).", "PBE0-D3(BJ) relaxations and vibrations, in the DFT code (8 atoms): 667 s on 8 vCPUs (AMD EPYC).", "single points in four functionals, with PBE0's charges and bond orders, in the DFT code (8 atoms): 89 s on 8 vCPUs (AMD EPYC).", "PBE0-D3(BJ) relaxations and vibrations, in the DFT code, 2 runs (4 atoms): 72 to 241 s each on 4 vCPUs (AMD EPYC).", "single points in four functionals, with PBE0's charges and bond orders, in the DFT code, 2 runs (4 atoms): 17 to 41 s each on 4 vCPUs (AMD EPYC).", "CCSD(T) in a triple-zeta basis, and MP2 in a quadruple-zeta one, in the DFT code (8 atoms): 212 s on 16 vCPUs (Intel Xeon).", "CCSD(T) in a triple-zeta basis, and MP2 in a quadruple-zeta one, in the DFT code, 2 runs (4 atoms): 16 to 48 s each on 8 vCPUs (AMD EPYC).", "PBE0-D3(BJ) single points of the two unrelaxed fragments, in the DFT code (4 atoms): 12 s on 4 vCPUs (AMD EPYC)."]}